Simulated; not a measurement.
{"formula": "RbCaTiBr6", "space_group": "C2/c", "property": "magnetic ordering temperature, exchange couplings and magnons", "method": {"name": "r²SCAN+U+rVV10 (U = 1.4 eV on Ti) fit to collinear orders' energies, with a classical Monte Carlo", "program": "The DFT code and UppASD 6.0.2", "known_error": "On oxides and fluorides with a U it was mostly too low, and came within a quarter of the measured ordering temperature for 7 of 9 in our first test but only 1 of 11 in a second, where it gave 0.1 to 2 times the measured one, and it was far too high for a ferromagnetic iodide."}, "notes": ["These values belong to the calculated collinear order, which may well not be the real one, and another order would have others.", "The couplings are from the energies of collinear orders, with the relaxed crystal held. 13 runs were made, in cells of up to 36 atoms. The k-meshes have 8 to 16 points.", "The Curie–Weiss temperature is much rougher than an ordering temperature, and can have the wrong sign where couplings compete.", "A coupling's neighbours are the number of such pairs that an atom of its first site has, on average.", "With the same couplings, quantum spins S would have mean-field and Curie–Weiss temperatures (S + 1)/S times as large as these classical ones.", "With a U the couplings and magnons may still be too strong. Classical spins order too low, which can hide that in the temperature.", "The remaining notes are on the crystal's structure and ground state.", "In our tests on five chlorides and bromides, the gap in r²SCAN with a U was up to 1.5 eV too narrow.", "r²SCAN+U+rVV10 can choose the wrong magnetic order, or give one to a crystal that really has none.", "A U can give moments to a compound with one d electron that really has none, as it does the metal SrVO₃, and VO₂, whose ions really pair.", "With a U, an order of the d orbitals can distort a crystal far more than it really does."], "caution": "Some of these results are doubtful; see the notes after them.", "structure": {"cell": {"a": 7.171, "b": 12.302, "c": 14.467, "beta": 90.43}, "sites": [["Rb", "4a", 0, 0, 0], ["Ca", "4e", 0, 0.3324, 0.25], ["Ti", "4e", 0, 0.6681, 0.25], ["Br", "8f", 0.1311, 0.4859, 0.8566], ["Br", "8f", 0.165, 0.1928, 0.8571], ["Br", "8f", 0.2058, 0.1766, 0.3565]], "relaxed_in": "r²SCAN+U+rVV10 (U = 1.4 eV on Ti)", "starting_structure": "a calculated one from the Alexandria database"}, "values": {"curie_temperature_K": 0.53, "mean_field_temperature_K": 1.0, "curie_weiss_temperature_K": 1.0, "model_keeps_the_order": true, "magnon_bandwidth_meV": 1.4, "mean_spins_with_what_they_induce_μB": {"Ti": 1.0}, "chief_couplings": [{"pair": "Ti–Ti", "distance_Å": 7.12, "neighbours": 4, "J_meV": 0.08}, {"pair": "Ti–Ti", "distance_Å": 7.17, "neighbours": 2, "J_meV": -0.04}, {"pair": "Ti–Ti", "distance_Å": 8.3, "neighbours": 2, "J_meV": 0.0}, {"pair": "Ti–Ti", "distance_Å": 8.34, "neighbours": 4, "J_meV": 0.01}]}, "ground_state": {"method": "r²SCAN+U+rVV10", "program": "dft", "energy_above_hull_meV_per_atom": 35, "magnetic_order": "ferromagnetic", "kind_of_order_is_decided_in_this_method": false}, "notes_on_the_results": {"notes": ["They are fitted to E = −Σ J e·e over pairs of unit vectors, so a positive J favours parallel spins. There are 5 couplings, out to 8.3 Å, which take in those of longer bonds. The fit misses the energies by 0.00 meV per spin, where those energies span 0.34 meV per spin.", "All of one atom's couplings add up to: Ti +0.27 meV.", "Cooled in UppASD, the model ends in a spiral with a period of about 75 Å, under 0.01 meV per spin below this order. That gain is only 0.1% of the cooled state's energy. In that state the Ti–Ti pairs at 7.12 Å that are parallel in this order have a mean cosine of +0.96, and the Ti–Ti pairs at 7.17 Å that are parallel in this order have a mean cosine of +0.84. That is so near to this order that it counts as the same.", "The magnons are from linear spin-wave theory without anisotropy, and some spins twist almost freely, at least in one direction, so no stiffness is given for the long waves.", "The remaining notes are on the crystal's structure and ground state.", "The crystal's relaxation began in space group P-31c with 18 atoms in the primitive cell, and didn't keep that symmetry.", "The magnetic order is undecided, since the lowest states are too close to rank with confidence. The spins lie 7.1 Å or more apart and hardly couple, so they would be paramagnetic at all but the lowest temperatures."]}, "run_times": {"this_property": ["r²SCAN+U+rVV10 single point, 13 runs (spin-polarised): from 9 s (18 atoms, 16 k-points) to 56 s (36 atoms, 12 k-points) on 16 vCPUs (Intel Xeon), summing to 6.4 min.", "UppASD, classical Heisenberg Monte Carlo temperature scan with the model's ground state and spin waves (2 spins and 12 couplings per cell, supercells of some thousands of spins): 73 s on 16 vCPUs (Intel Xeon).", "Together these used 2.0 vCPU-hours."]}}